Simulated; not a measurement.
{"formula": "SrCoNiGe2", "space_group": "I-4m2", "property": "magnetic ground state among collinear orders", "method": {"name": "r²SCAN", "program": "dft", "known_error": "On metals of V to Ni other than oxides and halides in our tests, it told rightly whether a magnet has a net moment or is an antiferromagnet in 82 of 96, made strong magnets' net moments 14% too large on average, and gave moments to 13 of 22 that have no magnetic order. Its competing phases and elements may have used any of our builds. Put on one zero, their energies agreed within 0.13 meV per atom in nine of ten, but about one magnetic run in fifty ended in another state."}, "notes": ["The moments are spins alone, and a site's is that within a sphere whose radius is about 0.4 of its atom's shortest bond.", "Plain r²SCAN's moments in the antiferromagnetic metals that we tested were about right where the measured ones are large, but 1 to 2 μB too high where those are about 2 μB or less. Plain r²SCAN also gives moments, small or large, to many metals that have no magnetic order."], "caution": "Some of these results are doubtful; see the notes after them.", "values": {"magnetic_order": "antiferromagnetic", "kind_of_order_is_decided_in_this_method": true, "net_moment_μB_per_formula_unit": 0.0, "site_moments_μB": {"Co": [1.39, -1.39]}, "list_of_orders": [{"order": "the ground state's order (spins opposed in all of the Co–Co pairs at 4.11 Å and half at 6.01 Å)", "energy_meV_per_magnetic_atom": -16.6}, {"order": "spins opposed in none of the Co–Co pairs at 4.11 Å and all at 6.01 Å", "energy_meV_per_magnetic_atom": -9.0}, {"order": "parallel spins", "energy_meV_per_magnetic_atom": 0}, {"order": "spins opposed in half of the Co–Co pairs at 4.11 Å and half at 6.01 Å", "energy_meV_per_magnetic_atom": 108}]}, "structure": {"cell": {"a": 4.111, "c": 10.577}, "sites": [["Sr", "2a", 0, 0, 0], ["Co", "2c", 0, 0.5, 0.25], ["Ni", "2d", 0, 0.5, 0.75], ["Ge", "4e", 0, 0, 0.3584]], "relaxed_in": "r²SCAN", "starting_structure": "a calculated one from the Open Quantum Materials Database"}, "ground_state": {"method": "r²SCAN", "program": "dft", "energy_above_hull_meV_per_atom": 0}, "notes_on_the_results": {"notes": ["By their coarse meshes of k-points, the list's energies can be several meV off.", "Spins are opposed in all of the Co–Co pairs at 4.11 Å and in none at 5.81 Å. The spins form alternating (110) layers, 2.9 Å apart.", "This is the lowest state found from five collinear starts. The list's distances and energies, per Co, are from rougher runs with fewer k-points, on the structure relaxed from parallel spins. With the two compared states relaxed and with the full k-points, this state lies 24 meV per Co below parallel spins. The list leaves out the state without moments, which lies at +203."]}}